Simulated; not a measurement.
{"formula": "CuGa3As2Se2", "space_group": "P-4m2", "property": "quasiparticle band gap", "method": {"name": "G₀W₀ from HSE06 with the DFT code's correction for the incomplete basis, without phonons or spin–orbit coupling, but for the values that name the coupling", "program": "The DFT code, with the basis correction from", "known_error": "In our tests on 40 compounds of Cu, G₀W₀ from HSE06 with the basis correction and the self-energy's diagonal alone missed 27 measured band gaps by 0.2 eV on average (by 5% in the median) and by 0.9 at worst, and was too wide in 20 and too narrow in 7. It lay from 0.15 eV above to 0.96 eV above the 13 measured optical gaps, which excitons can lower, and differed from them by 14% in the median. Spin–orbit coupling was included in 1 of those tests."}, "notes": ["For the gap with spin–orbit coupling, each band edge is moved as the coupling moves it in r²SCAN."], "values": {"band_gap_eV": 1.27, "gap_type": "direct", "valence_top_at": "Γ", "conduction_bottom_at": "Γ", "least_direct_gap_eV": 1.27, "numerical_error_eV": 0.25, "quasiparticle_weight_at_valence_top": 0.76, "quasiparticle_weight_at_conduction_bottom": 0.8, "gap_between_the_same_states_in_HSE06_eV": 0.98, "gap_between_the_same_states_with_bare_exchange_eV": 7.3, "band_gap_with_spin_orbit_eV": 1.23, "least_direct_gap_with_spin_orbit_eV": 1.23}, "structure": {"cell": {"a": 3.976, "c": 11.282}, "sites": [["Cu", "1a", 0, 0, 0], ["Ga", "1d", 0, 0, 0.5], ["Ga", "2f", 0.5, 0.5, 0.2484], ["As", "2g", 0, 0.5, 0.3737], ["Se", "2g", 0, 0.5, 0.8801]], "relaxed_in": "r²SCAN", "starting_structure": "a calculated one, made by putting other elements into a structure from the Materials Project or the Crystallography Open Database and relaxing it with the learned potential PET-OMat"}, "ground_state": {"method": "r²SCAN", "program": "dft", "energy_above_hull_meV_per_atom": 9, "band_gap_eV": 0.3, "magnetic_order": "none"}, "notes_on_the_results": {"notes": ["On 72 k-points, with the screening and the empty bands cut off at 100 eV, G₀W₀'s gap is an unconverged 1.04 eV between the final edge states. Extrapolating the mesh, from 36 and 72 points, changes that by +0.04 eV. The DFT code's own correction for the incomplete basis, taken from two further runs on that finer mesh, one without it and one with it and with the program's own choice of bands and screening cutoff, changes it by +0.18 eV. The numerical error is about ±0.25 eV, mostly from the basis. The basis's share of that error isn't measured for this crystal, but is taken as 40% of the correction, and at least 0.25 eV.", "The compact d levels of Cu converge very slowly with the basis in GW, so where they form a band edge, the gap rests on the DFT code's correction for that basis, and may be off by a few tenths of an eV.", "With the coupling, r²SCAN's least direct gap is 0.26 eV. Its bands are taken not to be inverted, since the states on the gap's two sides don't exchange their weights on the elements.", "As is usual, this G₀W₀ takes only the self-energy's diagonal, and linearises the quasiparticle equation. The weights Z are from the runs without the basis correction.", "The DFT code gives the quasiparticle levels and their correction for the basis, and our own scripts extrapolate them in k-points and interpolate them onto a denser mesh of k-points."]}, "run_times": {"this_property": ["G₀W₀@HSE06 quasiparticle energies with their ground state (8 atoms, 36 k-points, 465 bands, 100 eV screening cutoff): 96 s on 4 vCPUs (AMD EPYC).", "G₀W₀@HSE06 quasiparticle energies with their ground state (8 atoms, 72 k-points, 465 bands, 100 eV screening cutoff): 58 s on 16 vCPUs (AMD EPYC).", "r²SCAN single point with band energies, 2 runs (8 atoms): 11 s (100 k-points, bands at 9 k-points) and 13 s (128 k-points, bands at 15 k-points) on 4 vCPUs (AMD EPYC).", "G₀W₀@HSE06 quasiparticle energies without the basis correction, with their ground state (8 atoms, 72 k-points, 465 bands, 100 eV screening cutoff): 3.5 min on 4 vCPUs (Intel Xeon).", "G₀W₀@HSE06 quasiparticle energies with the basis correction, with their ground state (8 atoms, 72 k-points, 305 bands, 100 eV screening cutoff): 2.9 min on 4 vCPUs (Intel Xeon).", "r²SCAN+SOC single point with band energies (8 atoms, 100 k-points, with a search for the band edges over many further k-points): 13 s on 16 vCPUs (AMD EPYC).", "r²SCAN+SOC single point with band energies (8 atoms, 100 k-points, bands at 9 k-points): 33 s on 4 vCPUs (AMD EPYC).", "Together these used 54 vCPU-minutes."]}}